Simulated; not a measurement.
{"formula": "Sr2ZnP2", "space_group": "Ibam", "property": "point defect", "of": {"defect": "Zn on Sr's site"}, "method": {"name": "HSE06 supercell at one k-point, with the atoms held where r²SCAN+rVV10 left them after a search in PBEsol, and corrected for its size", "program": "VASP 6.6.1, with our DFT code for the band gap and the permittivities, and pydefect 0.10.1 for the correction"}, "notes": ["Charges from +2 to −2 were calculated, in a supercell of 50 atoms whose images lie 11.6 Å apart. There, at one mean-value k-point, away from Γ, VASP relaxed 19 defect structures with PBEsol, and then, with r²SCAN+rVV10, the best at each charge that the defect held. A relaxation stops, often at its first step in the second functional, once it is predicted to gain under 4 meV more in the first or 8 meV in the second, and that gain is counted. One that runs out of steps may have up to 50 meV left. The size correction (after Kumagai and Oba) uses a static permittivity of 14 to 21 by axis.", "An electron that might trap itself beside it wasn't sought. Only the nearest neighbours are listed, so longer bonds may be left out."], "caution": "The crystal's structure or ground state is in some doubt; see the notes after the results.", "values": {"host_band_gap_eV": 1.4, "stable_charges": [0, -2], "transition_levels": [{"charges": "0/-2", "above_valence_band_eV": 0.99, "below_conduction_band_eV": 0.41}]}, "structure": {"cell": {"a": 6.443, "b": 12.456, "c": 6.173}, "sites": [["Sr", "8j", 0.1912, 0.3594, 0], ["Zn", "4a", 0, 0, 0.25], ["P", "8j", 0.2089, 0.1109, 0]], "relaxed_in": "r²SCAN+rVV10", "starting_structure": "a calculated one from the Open Quantum Materials Database"}, "ground_state": {"method": "r²SCAN+rVV10", "program": "our DFT code", "energy_above_hull_meV_per_atom": 0, "magnetic_order": "none"}, "notes_on_the_results": {"notes": ["VASP then ran HSE06 on three of the defect's structures and on the perfect cell, with the atoms held. Those are the states that were stable in r²SCAN or might become so, and the hybrid hasn't tested any other charge. The valence-band top is the perfect cell's highest level, moved by r²SCAN's step from its k-point to the true top, and the gap of 1.4 eV is HSE06's by our DFT code.", "As the Fermi level rises through the gap, the defect's charge goes from 0 to −2. (0/−2) lies 0.99 eV above the valence-band top and 0.41 eV below the conduction-band bottom. It takes more than one electron at once (negative U), and there the charge −1 lies 0.11 eV higher. No positive state was found to be stable in the gap.", "Counting from the valence-band top, the study from r²SCAN+rVV10's energies, in the same gap, has (0/−2) at 0.89 eV.", "At a charge of 0, it has 3 P at 2.44 to 2.56 Å and 4 Sr at 3.14 to 4.08 Å, where Sr had 2 Zn at 3.07 Å, 6 P at 3.10 to 3.36 Å and 6 Sr at 3.95 to 4.22 Å (of which 2 Sr are now 4.49 to 4.60 Å away, 2 Zn are now 3.39 to 3.43 Å away and 3 P are now 4.09 to 4.37 Å away), and lies 1.2 Å off the site, and one Zn atom has moved 0.9 Å towards the defect's site. At a charge of −2, it has 2 P at 2.49 to 2.65 Å, 2 Zn at 2.53 Å and 6 Sr at 3.45 to 4.33 Å, where Sr had 2 Zn at 3.07 Å, 6 P at 3.10 to 3.36 Å and 6 Sr at 3.95 to 4.22 Å (of which 4 P are now 3.70 to 4.02 Å away), and lies 0.9 Å off the site, and 2 Zn atoms have moved 1.3 Å towards the defect's site.", "The remaining notes are on the crystal's structure and ground state.", "At its size, the gap in r²SCAN+rVV10 is typically 20 to 40% too narrow, by our tests, and can be under half the real one."], "on_the_method": {"known_error": "This sort of defect wasn't checked systematically, but donors' levels deeper than 0.1 eV were 0.3 eV from measured ones on average, and anion vacancies' 0.5 eV."}}, "run_times": {"this_property": ["Our DFT code, r²SCAN single point, 2 runs (10 atoms): 10 s (36 k-points) and 14 s (147 k-points) on 4 vCPUs (AMD EPYC).", "Our DFT code, r²SCAN single point with band energies, 2 runs (10 atoms, 36 k-points): 8 s (bands at 8 k-points) and 21 s (bands at 63 k-points) on 4 vCPUs (AMD EPYC).", "Our DFT code, HSE06 single point with band energies (10 atoms, 75 k-points, bands at 1 k-point): 2.1 min on 16 vCPUs (Intel Xeon).", "Our DFT code, r²SCAN single point with band energies (10 atoms, 75 k-points, bands at 4 k-points): 10 s on 4 vCPUs (Intel Xeon).", "Our DFT code, r²SCAN DFPT Γ-point phonons, permittivity and Born charges with their ground state (10 atoms, 96 k-points, further k-points of its own for the field's response): 40 s on 16 vCPUs (Intel Xeon).", "pydefect, finite-size charge corrections, 21 runs: 1 to 2 s each on 4 vCPUs (AMD EPYC), summing to 23 s.", "Its runs, timed or not, include those on the perfect crystal, and the semilocal search for the defect's structures."]}}